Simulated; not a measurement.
{"series": "XPS lines: the dangling bonds of one stack, in a stack of Al₂O₃ on In-terminated InP(001)", "what_changes": "its site. The atom with the hole differs too, as each member says", "about": "These values are gathered from the members' own records, and the series may have further members that aren't given here. A pair of members is compared in the methods that have both. The methods disagree on it if two put it in opposite orders, each by more than any stated margin, and it's otherwise too close to tell if one is within that margin. Signs are counted likewise. A percentage is null where the mean size is within the margin. Agreement between methods doesn't show that they're right.", "quantities": [{"quantity": "the change that the defect makes in an atom's In 3d binding energy, in eV, with the defect in charge +1", "methods_and_checks": ["XPS binding energies by ΔSCF in VASP 6.6.1, with plane waves to 420 eV and PAW potentials, in the screened hybrid HSE06, the meta-GGA r²SCAN and the GGA PBEsol, each self-consistent. A binding energy is the total energy with one core electron taken from one atom, less the ground state's, with the atoms held. The valence electrons relax about the hole. The hole is spherical and has no spin, and the other core electrons are frozen, so there are no multiplets, spin–orbit splittings, satellites or widths. The structures were relaxed beforehand in our DFT code's HSE06. The runs have the one k-point (¼, ¼, ¼). The electron leaves the cell, and the hole's periodic images are removed by this study's own solution of Komsa and Pasquarello's model, with the layers' calculated optical permittivities. That leaves a lone hole at its nearest interface, with the thick layer on each side going on for ever, and with any layer of under 8.5 Å between them as it is. No layer has free carriers. The defect has the lowest form that a search found near its site, from starts that were built by rule or proposed by learned potentials. It's named as it was built, and its bonds show what it became. Only a few of the added and near atoms have a hole. Most near ones were picked for a bond to an added atom or for the largest change of their potential in our DFT code, so they aren't typical. Each charge has the spin that a search for lower electronic states found in our DFT code, and keeps it with the hole. Of the charges that stayed at the defect, those given are up to three that HSE06 has lowest as the Fermi level crosses the gap of InP, with the one at its top, and the neutral one of a bare O vacancy. None under −4 was tried, and those over +4 only for some impurities and added protons. The defect's own images are removed by that model too, with static permittivities, and its cell is lined up with the clean stack at the far atoms. Each binding energy is calculated as a difference from the same line in a gas. A shift uses no measured value. The valence edge of InP is its bulk's, at the layer's middle in the clean stack, in each functional's own bands, and a crystal's includes spin–orbit coupling. Its distance from this cell's last filled level is our DFT code's, with r²SCAN's for PBEsol. A measurement from the Fermi level is higher by that level's height over the edge. Against measurements, this study's HSE06 values (r²SCAN's at metals) were off on average by 0.32 eV (28.4%) in 55 shifts of atoms at interfaces or defects (with the right sign in 50 of the 51 of 0.3 eV or more), 0.33 eV (12.1%) in 16 shifts between layers (with the right sign in 16 of the 16 of 0.3 eV or more) and 0.42 eV (42% of a typical shift of 1 eV) in 38 lines counted from another element's or from a metal's Fermi level. Our marks are 25% with nine right signs in ten for each of the first two groups, and 0.5 eV for the third. By those, the first misses. Without GeO₂'s values, whose miss led us to change Ge's PAW file, the first group was 0.29 eV (26.6%) off, and the first misses. 49 more measured values have no calculated one. A measured peak's assignment to a bonding is itself often inferred, and some were measured on another shell, as Ga's and Ge's 3d. Of the shifts in the first two groups, In's 2 were 0.20 eV (41%) off, too small. As a test of the frozen core, HSE06's shifts between gas molecules were set against all-electron ΔSCF in PySCF: In 3d was, in one shift, within 0.01 eV (1%). Each value is one atom's, in one small model, and atoms of one bonding differ by a few tenths of an eV in a glass. The core is frozen but for the hole."], "members": [{"member": "a dangling bond on In, backed by two P and one O (built at H114), 0.9 Å into the InP from interface 1: In102, 0.0 Å from the defect's centre, with bonds to two P and one O", "note": "With the defect in charge +1, 5 bonds beyond the defect's own atoms have formed or broken, so the changes include a rearrangement of the stack.", "HSE06": 1.01, "r²SCAN": 0.9, "PBEsol": 0.79}, {"member": "a dangling bond on In, backed by two P and one O (built at H122), 0.6 Å into the InP from interface 2: In2, 0.0 Å from the defect's centre, with bonds to two O and two P", "note": "With the defect in charge +1, the defect has rebonded, and left the site at which it was built.", "HSE06": 1.01, "r²SCAN": 0.94, "PBEsol": 0.83}], "agreement": {"margin": 0.1, "all methods": {"on_each_member's_sign": {"agree": 2, "disagree": 0}, "on_each_pair's_order": {"agree": 0, "disagree": 0, "too_close_to_tell": 1}}, "r²SCAN against HSE06": {"on_each_member's_sign": {"agree": 2, "disagree": 0}, "on_each_pair's_order": {"agree": 0, "disagree": 0, "too_close_to_tell": 1}, "mean_difference": -0.09, "mean_absolute_difference_as_percent_of_the_mean_size": 8.9, "mean_absolute_difference_in_changes_between_members_as_percent_of_their_mean_size": null}, "PBEsol against HSE06": {"on_each_member's_sign": {"agree": 2, "disagree": 0}, "on_each_pair's_order": {"agree": 0, "disagree": 0, "too_close_to_tell": 1}, "mean_difference": -0.2, "mean_absolute_difference_as_percent_of_the_mean_size": 19.8, "mean_absolute_difference_in_changes_between_members_as_percent_of_their_mean_size": null}}}, {"quantity": "the change that the defect makes in an atom's O 1s binding energy, in eV, with the defect in charge +1", "methods_and_checks": ["XPS binding energies by ΔSCF in VASP 6.6.1, with plane waves to 420 eV and PAW potentials, in the screened hybrid HSE06, the meta-GGA r²SCAN and the GGA PBEsol, each self-consistent. A binding energy is the total energy with one core electron taken from one atom, less the ground state's, with the atoms held. The valence electrons relax about the hole. The hole is spherical and has no spin, and the other core electrons are frozen, so there are no multiplets, spin–orbit splittings, satellites or widths. The structures were relaxed beforehand in our DFT code's HSE06. The runs have the one k-point (¼, ¼, ¼). The electron leaves the cell, and the hole's periodic images are removed by this study's own solution of Komsa and Pasquarello's model, with the layers' calculated optical permittivities. That leaves a lone hole at its nearest interface, with the thick layer on each side going on for ever, and with any layer of under 8.5 Å between them as it is. No layer has free carriers. The defect has the lowest form that a search found near its site, from starts that were built by rule or proposed by learned potentials. It's named as it was built, and its bonds show what it became. Only a few of the added and near atoms have a hole. Most near ones were picked for a bond to an added atom or for the largest change of their potential in our DFT code, so they aren't typical. Each charge has the spin that a search for lower electronic states found in our DFT code, and keeps it with the hole. Of the charges that stayed at the defect, those given are up to three that HSE06 has lowest as the Fermi level crosses the gap of InP, with the one at its top, and the neutral one of a bare O vacancy. None under −4 was tried, and those over +4 only for some impurities and added protons. The defect's own images are removed by that model too, with static permittivities, and its cell is lined up with the clean stack at the far atoms. Each binding energy is calculated as a difference from the same line in a gas, and put on an absolute scale by the measured O 1s at 539.9 eV in H₂O (as given in Huang, J. Chem. Theory Comput., 20, 7990, 2024). A shift uses no measured value. The valence edge of InP is its bulk's, at the layer's middle in the clean stack, in each functional's own bands, and a crystal's includes spin–orbit coupling. Its distance from this cell's last filled level is our DFT code's, with r²SCAN's for PBEsol. A measurement from the Fermi level is higher by that level's height over the edge. Against measurements, this study's HSE06 values (r²SCAN's at metals) were off on average by 0.32 eV (28.4%) in 55 shifts of atoms at interfaces or defects (with the right sign in 50 of the 51 of 0.3 eV or more), 0.33 eV (12.1%) in 16 shifts between layers (with the right sign in 16 of the 16 of 0.3 eV or more) and 0.42 eV (42% of a typical shift of 1 eV) in 38 lines counted from another element's or from a metal's Fermi level. Our marks are 25% with nine right signs in ten for each of the first two groups, and 0.5 eV for the third. By those, the first misses. Without GeO₂'s values, whose miss led us to change Ge's PAW file, the first group was 0.29 eV (26.6%) off, and the first misses. 49 more measured values have no calculated one. A measured peak's assignment to a bonding is itself often inferred, and some were measured on another shell, as Ga's and Ge's 3d. Of the shifts in the first two groups, O's 12 were 0.50 eV (32.1%) off. As a test of the frozen core, HSE06's shifts between gas molecules were set against all-electron ΔSCF in PySCF: O 1s was, on average over 15 shifts, 0.02 eV (1%) off. Each value is one atom's, in one small model, and atoms of one bonding differ by a few tenths of an eV in a glass. The core is frozen but for the hole."], "members": [{"member": "a dangling bond on In, backed by two P and one O (built at H114), 0.9 Å into the InP from interface 1: O111, 4.8 Å from the defect's centre, with bonds to two Al and one In", "note": "With the defect in charge +1, 5 bonds beyond the defect's own atoms have formed or broken, so the changes include a rearrangement of the stack.", "HSE06": 0.73, "r²SCAN": 0.7, "PBEsol": 0.61}, {"member": "a dangling bond on In, backed by two P and one O (built at H122), 0.6 Å into the InP from interface 2: O121, 2.3 Å from the defect's centre, with bonds to two Al and one In", "note": "With the defect in charge +1, the defect has rebonded, and left the site at which it was built.", "HSE06": 0.64, "r²SCAN": 0.59, "PBEsol": 0.54}], "agreement": {"margin": 0.1, "all methods": {"on_each_member's_sign": {"agree": 2, "disagree": 0}, "on_each_pair's_order": {"agree": 0, "disagree": 0, "too_close_to_tell": 1}}, "r²SCAN against HSE06": {"on_each_member's_sign": {"agree": 2, "disagree": 0}, "on_each_pair's_order": {"agree": 0, "disagree": 0, "too_close_to_tell": 1}, "mean_difference": -0.04, "mean_absolute_difference_as_percent_of_the_mean_size": 5.8, "mean_absolute_difference_in_changes_between_members_as_percent_of_their_mean_size": null}, "PBEsol against HSE06": {"on_each_member's_sign": {"agree": 2, "disagree": 0}, "on_each_pair's_order": {"agree": 0, "disagree": 0, "too_close_to_tell": 1}, "mean_difference": -0.11, "mean_absolute_difference_as_percent_of_the_mean_size": 16.1, "mean_absolute_difference_in_changes_between_members_as_percent_of_their_mean_size": null}}}]}